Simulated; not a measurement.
{"formula": "La2GaAl", "space_group": "P2_1/m", "property": "magnetic ground state among collinear orders", "method": {"name": "r²SCAN", "program": "dft", "known_error": "On metals with no moment on V to Ni or in an f shell in our tests, it told rightly whether a magnet has a net moment or is an antiferromagnet in 4 of 7, gave moments to 7 of 18 that have no magnetic order, and made weak magnets' moments several times too large. Its competing phases and elements may have used any of our builds. Put on one zero, their energies agreed within 0.13 meV per atom in nine of ten, but about one magnetic run in fifty ended in another state."}, "notes": ["The moments are spins alone, and a site's is that within a sphere whose radius is about 0.4 of its atom's shortest bond.", "A label such as La1 counts that element's sites, in the structure's order.", "The polarisation is averaged over about 0.1 eV."], "caution": "Some of these results are doubtful; see the notes after them.", "values": {"magnetic_order": "ferromagnetic", "kind_of_order_is_decided_in_this_method": false, "net_moment_μB_per_formula_unit": 0.35, "magnetisation_T": 0.035, "site_moments_μB": {"La1": 0.08, "La2": 0.04}, "spin_polarisation_at_fermi_level_percent": 40, "list_of_orders": [{"order": "parallel spins", "energy_meV_per_magnetic_atom": 0}, {"order": "no moments", "energy_meV_per_magnetic_atom": 5.4}]}, "structure": {"cell": {"a": 6.249, "b": 4.287, "c": 9.065, "beta": 108.02}, "sites": [["La", "2e", 0.2103, 0.25, 0.4295], ["La", "2e", 0.7128, 0.25, 0.9298], ["Ga", "2e", 0.1489, 0.25, 0.786], ["Al", "2e", 0.6561, 0.25, 0.2798]], "relaxed_in": "r²SCAN", "starting_structure": "a calculated one from the Alexandria database"}, "ground_state": {"method": "r²SCAN", "program": "dft", "energy_above_hull_meV_per_atom": 22}, "notes_on_the_results": {"notes": ["By their coarse meshes of k-points, the list's energies can be several meV off.", "The magnetic order is undecided, since the lowest states are too close to rank with confidence. One of them has no moments, and the values are for another. DFT often gives a metal weak moments that the real one lacks, so this one's may not be real.", "No state is clearly lower than this one, of those found from seven collinear starts. The list's distances and energies, per La, are from rougher runs with fewer k-points, on the structure relaxed from parallel spins. With the two compared states relaxed and with the full k-points, the best other state lies 3.5 meV per La higher. One rougher run, whose opposed spins are slight within the atomic spheres, ended level with parallel spins, and isn't counted among the other states."]}}